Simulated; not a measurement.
{"formula": "LaP", "space_group": "P6_3/mmc", "property": "electric field gradients and quadrupole couplings", "method": {"name": "r²SCAN+rVV10", "program": "dft", "known_error": "In our tests on 74 crystals, 83 quadrupole couplings of various elements lay typically 10% from the measured ones, and within 25% four times in five, though small ones can be far off."}, "notes": ["The gradients are for atoms at rest. Vzz is the tensor's principal value of largest size. A coupling is the size of eQVzz/h, for the isotope's tabulated quadrupole moment Q (Stone, IAEA, INDC(NDS)-0833, 2021)."], "caution": "Some of these results are doubtful; see the notes after them.", "structure": {"cell": {"a": 4.159, "c": 7.28}, "sites": [["La", "2c", "1/3", "2/3", 0.25], ["P", "2a", 0, 0, 0]], "relaxed_in": "r²SCAN+rVV10", "starting_structure": "a calculated one from the Alexandria database"}, "values": {"sites": {"La": {"Vzz_1e21_V_per_m2": -8.41, "asymmetry": 0.0, "Vzz_axis": "along c", "isotope": "139La", "quadrupole_coupling_size_MHz": 41.9, "highest_NQR_line_MHz": 8.98}, "P": {"Vzz_1e21_V_per_m2": 0.94, "asymmetry": 0.0}}}, "ground_state": {"method": "r²SCAN+rVV10", "program": "dft", "energy_above_hull_meV_per_atom": 111, "magnetic_order": "none"}, "notes_on_the_results": {"notes": ["At P, a coarser mesh of k-points may change the gradient by up to a quarter, or by 0.04 × 10²¹ V/m² where it is small.", "The remaining notes are on the crystal's structure and ground state.", "The crystal lies 111 meV per atom above another structure of this formula, a measured one (COD 1538844) in space group Fm-3m."]}, "run_times": {"this_property": ["r²SCAN+rVV10 single point with electric field gradients (4 atoms, 11,664 k-points): 13 s on 16 vCPUs (Intel Xeon).", "r²SCAN+rVV10 single point with electric field gradients (4 atoms, 4,400 k-points): 22 s on 4 vCPUs (Intel Xeon).", "Together these used 4.9 vCPU-minutes."]}}